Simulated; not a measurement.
{"formula": "Cu(H3PO4)2(H2PO4)2", "space_group": "P-1", "property": "orbital make-up of the electronic states", "method": {"name": "r²SCAN+U+rVV10 (U = 3 eV on Cu), with Löwdin's projections of the states", "program": "our DFT code", "known_error": "In our tests on eleven compounds of Cr to Ni, VASP's U, which acts on other orbitals than our DFT code's, gave the d states 1 to 9 points more of the valence edge, in one made the lowest empty state another band's, and moved the d states' centre up by up to 0.4 eV and the anion's p down by up to 0.6 in the five where those were compared, while another choice of orbitals often changes a share by 10 to 60% of itself."}, "notes": ["Our DFT code projects the states on free atoms' orbitals, made orthogonal by Löwdin's method, and our own script averages over energy, so counts and shares are approximate.", "A shell's centre is the mean energy of the middle 80% of its filled states, over all its element's atoms, and its marks are the means around their 10% and 90% points. Its count includes its share of the bonds, so a formally empty shell has one too.", "What a shell has below the lowest energy that is counted, as in the 2s bands of N, O and F, is left out, so its count can be short.", "Energies are from the valence-band top, and states are counted down to −12 eV. A shell may have gaps between its marks, so its centre is a mean and needn't be a level. Weight in a distant band can pull a mark far out, and the centre too.", "The U lowers the filled states of the shell that it acts on and raises the empty ones, so these figures depend on its size.", "The shares of the highest filled and the lowest empty state are means over any states that are degenerate with them. Those within 0.3 eV can differ, since a flatter band nearby can outweigh that state.", "The rest of the states lies in shells that aren't named, such as most elements' outer s, or in no orbital, as between the atoms. Most metals' empty p shells aren't projected on, so their neighbours' counts and shares take in part of that weight.", "The remaining notes are on the crystal's structure and ground state.", "In our tests on ten oxides and oxychlorides of divalent Cu, the gap in r²SCAN with a U missed measured ones by 0.4 eV on average, and was from 1.0 too narrow to 0.4 too wide.", "r²SCAN+U+rVV10 can choose the wrong magnetic order, or give one to a crystal that really has none."], "caution": "The crystal's structure or ground state is in some doubt; see the notes after the results.", "values": {"filled_shells": {"Cu 3d": {"electrons_per_atom": 9.2, "centre_eV": -2.79, "lower_mark_eV": -5.1, "upper_mark_eV": -0.9}, "H 1s": {"electrons_per_atom": 0.4, "centre_eV": -7.58, "lower_mark_eV": -9.6, "upper_mark_eV": -4.1}, "P 3p": {"electrons_per_atom": 1.1, "centre_eV": -5.64, "lower_mark_eV": -7.9, "upper_mark_eV": -2.6}, "O 2p": {"electrons_per_atom": 5.0, "centre_eV": -3.2, "lower_mark_eV": -7.8, "upper_mark_eV": -0.7}}, "shares_within_0.3_eV_of_the_valence_band_top_percent": {"O 2p": 75, "Cu 3d": 22, "P 3p": 1, "the rest": 3}, "shares_within_0.3_eV_of_the_conduction_band_bottom_percent": {"Cu 3d": 72, "O 2p": 20, "P 3p": 1, "the rest": 6}, "shares_of_the_highest_filled_state_percent": {"O 2p": 82, "Cu 3d": 15, "the rest": 3}, "shares_of_the_lowest_empty_state_percent": {"Cu 3d": 73, "O 2p": 20, "P 3p": 1, "the rest": 6}}, "structure": {"cell": {"a": 5.186, "b": 7.354, "c": 7.888, "alpha": 106.53, "beta": 97.56, "gamma": 93.5}, "sites": [["Cu", "1a", 0, 0, 0], ["H", "2i", 0.0046, 0.4147, 0.2166], ["H", "2i", 0.0949, 0.1072, 0.433], ["H", "2i", 0.328, 0.2825, 0.9272], ["H", "2i", 0.407, 0.9659, 0.2967], ["H", "2i", 0.4274, 0.4628, 0.3437], ["P", "2i", 0.0421, 0.2812, 0.7006], ["P", "2i", 0.4239, 0.8023, 0.7893], ["O", "2i", 0.116, 0.5408, 0.2656], ["O", "2i", 0.1039, 0.2419, 0.5061], ["O", "2i", 0.1077, 0.889, 0.2748], ["O", "2i", 0.1673, 0.7904, 0.862], ["O", "2i", 0.3041, 0.3476, 0.8318], ["O", "2i", 0.333, 0.1655, 0.0703], ["O", "2i", 0.4196, 0.9613, 0.6941], ["O", "2i", 0.4208, 0.608, 0.643]], "relaxed_in": "r²SCAN+U+rVV10 (U = 3 eV on Cu)", "starting_structure": "a guess, made by putting other elements into another crystal's structure, and relaxing or resizing it with learned potentials"}, "ground_state": {"method": "r²SCAN+U+rVV10", "program": "our DFT code", "energy_above_hull_meV_per_atom": 0, "magnetic_order": "antiferromagnetic"}, "notes_on_the_results": {"notes": ["The remaining notes are on the crystal's structure and ground state.", "The electrons with a U may settle in several states, and this is the lowest that a search found in this cell."]}, "run_times": {"this_property": ["Our DFT code, r²SCAN+U+rVV10 single point with density of states (62 atoms, 48 k-points, 336-point k-mesh for the density of states, spin-polarised): 5.5 min on 16 vCPUs (AMD EPYC)."]}}